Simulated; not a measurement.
{"formula": "HfAgIn2", "space_group": "P4/mmm", "property": "orbital make-up of the electronic states", "method": {"name": "r²SCAN, with Löwdin's projections of the states", "program": "our DFT code", "known_error": "In our tests on 61 crystals, our DFT code and VASP agreed within 0.05 eV on a centre and 1 point on a share nine times in ten, but another choice of orbitals often changes a share by 10 to 60% of itself, and typically moves a centre by 0.1 eV, or by 0.3 for an early metal's d and 0.7 for a metal's p."}, "notes": ["Our DFT code projects the states on free atoms' orbitals, made orthogonal by Löwdin's method, and our own script averages over energy, so counts and shares are approximate.", "A shell's centre is the mean energy of the middle 80% of its filled states, over all its element's atoms, and its marks are the means around their 10% and 90% points. Its count includes its share of the bonds, so a formally empty shell has one too.", "Energies are from the Fermi level, and states are counted down to −12 eV, or −17 for Hf 5d, In 5s and In 5p. A shell may have gaps between its marks, so its centre is a mean and needn't be a level. Weight in a distant band can pull a mark far out, and the centre too.", "Densities of states are of both spins, and are converged to about 5%, except beside narrow peaks and in dips. Those at the Fermi level are averaged over about 0.1 eV, so beside a steep edge they take in its tail.", "The rest of the states lies in shells that aren't named, such as most elements' outer s, or in no orbital, as between the atoms. Most metals' empty p shells aren't projected on, so their neighbours' counts and shares take in part of that weight.", "These states are calculated without spin–orbit coupling, which would split Hf 5d and In 5p."], "caution": "The crystal's structure or ground state is in some doubt; see the notes after the results.", "structure": {"cell": {"a": 3.16, "c": 8.248}, "sites": [["Hf", "1a", 0, 0, 0], ["Ag", "1b", 0, 0, 0.5], ["In", "2h", 0.5, 0.5, 0.26]], "relaxed_in": "r²SCAN", "starting_structure": "a calculated one from the Alexandria database"}, "values": {"filled_shells": {"Hf 5d": {"electrons_per_atom": 3.2, "centre_eV": -2.01, "lower_mark_eV": -5.4, "upper_mark_eV": -0.4}, "Ag 4d": {"electrons_per_atom": 9.8, "centre_eV": -5.56, "lower_mark_eV": -6.5, "upper_mark_eV": -4.6}, "In 5s": {"electrons_per_atom": 1.1, "centre_eV": -6.46, "lower_mark_eV": -9.0, "upper_mark_eV": -2.4}, "In 5p": {"electrons_per_atom": 2.3, "centre_eV": -3.57, "lower_mark_eV": -7.6, "upper_mark_eV": -0.9}}, "states_at_the_fermi_level_per_eV_per_atom": 0.45, "mean_states_per_eV_per_atom_in_ranges_from_the_fermi_level": {"−1.5 to 0 eV": 0.46, "−0.3 to 0 eV": 0.39, "0 to 0.3 eV": 0.39, "0 to 1.5 eV": 0.48}, "shares_at_the_fermi_level_percent": {"Hf 5d": 52, "In 5p": 31, "In 5s": 6, "Ag 4d": 3, "the rest": 9}, "states_at_the_fermi_level_per_eV_per_atom_of_its_element": {"Hf 5d": 0.92, "Ag 4d": 0.053, "In 5s": 0.055, "In 5p": 0.27}}, "ground_state": {"method": "r²SCAN", "program": "our DFT code", "energy_above_hull_meV_per_atom": 61, "magnetic_order": "none"}, "notes_on_the_results": {"notes": ["Within 1.5 eV of the Fermi level the density of states, per eV and atom and averaged over about 0.1 eV, is highest (0.98) at +1.35 eV. Within 1.5 eV of the Fermi level it is lowest (0.24) at +0.55 eV.", "The remaining notes are on the crystal's structure and ground state.", "Another structure of this formula, one from Alexandria in space group P4/mmm too but with its atoms arranged differently, lies 49 meV per atom below the crystal."]}, "run_times": {"this_property": ["Our DFT code, r²SCAN single point with density of states (4 atoms, 605 k-points, 3,528-point k-mesh for the density of states): 39 s on 4 vCPUs (Intel Xeon)."]}}